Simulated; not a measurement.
{"formula": "TiNb3Ga2N2", "space_group": "P3m1", "property": "electric field gradients and quadrupole couplings", "method": {"name": "r²SCAN", "program": "dft", "known_error": "In our tests on 74 crystals, 83 quadrupole couplings of various elements lay typically 10% from the measured ones, and within 25% four times in five, though small ones can be far off."}, "notes": ["The gradients are for atoms at rest. Vzz is the tensor's principal value of largest size. A coupling is the size of eQVzz/h, for the isotope's tabulated quadrupole moment Q (Stone, IAEA, INDC(NDS)-0833, 2021). A site's number counts its element's sites in the structure's order."], "structure": {"cell": {"a": 3.001, "c": 13.968}, "sites": [["Ti", "1a", 0, 0, 0], ["Nb", "1a", 0, 0, 0.3128], ["Nb", "1b", "1/3", "2/3", 0.5074], ["Nb", "1b", "1/3", "2/3", 0.8248], ["Ga", "1a", 0, 0, 0.6656], ["Ga", "1b", "1/3", "2/3", 0.1541], ["N", "1c", "2/3", "1/3", 0.4103], ["N", "1c", "2/3", "1/3", 0.9207]], "relaxed_in": "r²SCAN", "starting_structure": "a calculated one from the Open Quantum Materials Database"}, "values": {"sites": {"Ti": {"Vzz_1e21_V_per_m2": 1.43, "asymmetry": 0.0, "isotope": "49Ti", "quadrupole_coupling_size_MHz": 8.54, "highest_NQR_line_MHz": 1.83}, "Nb1": {"Vzz_1e21_V_per_m2": 3.44, "asymmetry": 0.0, "isotope": "93Nb", "quadrupole_coupling_size_MHz": 26.6, "highest_NQR_line_MHz": 4.43}, "Nb2": {"Vzz_1e21_V_per_m2": 3.89, "asymmetry": 0.0, "isotope": "93Nb", "quadrupole_coupling_size_MHz": 30.1, "highest_NQR_line_MHz": 5.02}, "Nb3": {"Vzz_1e21_V_per_m2": 3.49, "asymmetry": 0.0, "isotope": "93Nb", "quadrupole_coupling_size_MHz": 27.0, "highest_NQR_line_MHz": 4.5}, "Ga1": {"Vzz_1e21_V_per_m2": -14.1, "asymmetry": 0.0, "Vzz_axis": "along c", "isotope": "69Ga", "quadrupole_coupling_size_MHz": 58.4, "highest_NQR_line_MHz": 29.2}, "Ga2": {"Vzz_1e21_V_per_m2": -14.1, "asymmetry": 0.0, "Vzz_axis": "along c", "isotope": "69Ga", "quadrupole_coupling_size_MHz": 58.4, "highest_NQR_line_MHz": 29.2}, "N1": {"Vzz_1e21_V_per_m2": -0.39, "asymmetry": 0.0, "isotope": "14N", "quadrupole_coupling_size_MHz": 0.192, "highest_NQR_line_MHz": 0.144}, "N2": {"Vzz_1e21_V_per_m2": 0.17, "asymmetry": 0.0, "isotope": "14N", "quadrupole_coupling_size_MHz": 0.085, "highest_NQR_line_MHz": 0.064}}}, "ground_state": {"method": "r²SCAN", "program": "dft", "energy_above_hull_meV_per_atom": 100, "magnetic_order": "none"}, "notes_on_the_results": {"notes": ["By Löwdin's projections, Ga1's p orbital along the axis of Vzz holds 0.98 electrons, and the two across it 0.63 each on average; Ga2's p orbital along the axis of Vzz holds 1.03 electrons, and the two across it 0.65 each on average. These counts move charge from anions to cations, so they compare only between sites with like neighbours, and to about 0.03 electron. In our tests such counts followed large changes of a gradient, but not always those of about 10%.", "At Ti, Nb1, Nb2, Nb3, N1 and N2, a coarser mesh of k-points may change the gradient by up to a quarter, or by 0.04 × 10²¹ V/m² where it is small."]}, "run_times": {"this_property": ["r²SCAN single point with electric field gradients (8 atoms, 4,374 k-points): 26 s on 16 vCPUs (Intel Xeon).", "r²SCAN single point with electric field gradients (8 atoms, 1,764 k-points): 63 s on 4 vCPUs (Intel Xeon).", "r²SCAN single point (8 atoms, 972 k-points): 34 s on 4 vCPUs (Intel Xeon).", "Together these used 13 vCPU-minutes."]}}